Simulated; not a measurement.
{"formula": "VCr4Al", "space_group": "F-43m", "property": "band gap", "method": {"name": "HSE06, without phonons or spin–orbit coupling", "program": "dft", "known_error": "In our tests HSE06 closed several narrow gaps, of up to 0.3 eV, and an optical one of 0.75 eV. A zero can also be false where the real crystal has a lower symmetry."}, "notes": ["The remaining notes are on the crystal's structure and ground state.", "r²SCAN puts the magnetic metals Cr, Fe and Co too low in energy beside many of their compounds, so one that has been made can seem unstable, most of all where that element is among its competing phases."], "structure": {"cell": {"a": 6.675}, "sites": [["V", "4a", 0, 0, 0], ["Cr", "16e", 0.6243, 0.6243, 0.6243], ["Al", "4c", 0.25, 0.25, 0.25]], "relaxed_in": "r²SCAN", "starting_structure": "a calculated one from the Alexandria database"}, "values": {"band_gap_eV": 0.0}, "ground_state": {"method": "r²SCAN", "program": "dft", "energy_above_hull_meV_per_atom": 262, "band_gap_eV": 0.0, "magnetic_order": "none"}, "run_times": {"this_property": ["HSE06 single point with band energies (6 atoms, 6×6×6 k-mesh, bands at 3 k-points): 19 s on 16 vCPUs (Intel Xeon)."]}}